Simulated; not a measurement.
{"series": "CH3C(CH2)NC*, on the clean faces of conductors", "what_changes": "the face", "about": "These values are gathered from the members' own records, and the series may have further members that aren't given here. A pair of members is compared in the methods that have both. The methods disagree on it if two put it in opposite orders, each by more than any stated margin, and it's otherwise too close to tell if one is within that margin. Signs are counted likewise. A percentage is null where the mean size is within the margin. Agreement between methods doesn't show that they're right.", "quantities": [{"quantity": "the energy of 4 CH4(g) + NH3(g) → CH3C(CH2)NC* + 7 H2(g), in eV", "methods_and_checks": ["Plane-wave PAW DFT. rev-vdW-DF2 made the structures and vibrations, from starts that learned potentials proposed, and r²SCAN+rVV10, optB88-vdW and RPBE are single points on those structures. optB88-vdW is close kin to rev-vdW-DF2, so their agreement shows little, and RPBE has no dispersion, so it binds large fragments too weakly. A star marks what is adsorbed. Each fragment is alone in its cell on a clean face, where a film that grows is crowded and rough. Energies are electronic, with no zero-point energy unless they say so. Against 9 binding energies of H, O and small molecules on Ru, Rh and Ir, derived from measurements, the mean absolute error was 0.33 eV (29% of the mean size) in rev-vdW-DF2, 0.49 (43%) in r²SCAN+rVV10, 0.33 (29%) in optB88-vdW and 0.29 (25%) in RPBE. In rev-vdW-DF2, all of them were too strong. RPBE's error is mostly that of NH₃ and two alkanes, which it binds too weakly or not at all. In rev-vdW-DF2, 7 differences between them of over 0.2 eV (0.61 on average) were 25% off, and 100% had the right sign. So rev-vdW-DF2 missed our pass mark (0.2 eV and 25%, with differences under 50% off and 85% right in sign). Trends between faces are barely tested. No measured case had a halogen, a precursor or a large ligand, or was on Mo or a compound."], "members": [{"member": "Ni(111)", "rev-vdW-DF2": 4.27, "r²SCAN+rVV10": 4.84, "optB88-vdW": 4.28, "RPBE": 6.16}, {"member": "NiSi(111)", "note": "It moves an atom of the slab by 1.05 Å, so it doesn't simply lie on the face as that was cut.", "rev-vdW-DF2": 3.97, "r²SCAN+rVV10": 4.27, "optB88-vdW": 3.99, "RPBE": 5.73}], "agreement": {"margin": 0.05, "all methods but RPBE": {"on_each_member's_sign": {"agree": 2, "disagree": 0}, "on_each_pair's_order": {"agree": 1, "disagree": 0}}, "all methods": {"on_each_member's_sign": {"agree": 2, "disagree": 0}, "on_each_pair's_order": {"agree": 1, "disagree": 0}}, "r²SCAN+rVV10 against rev-vdW-DF2": {"on_each_member's_sign": {"agree": 2, "disagree": 0}, "on_each_pair's_order": {"agree": 1, "disagree": 0}, "mean_difference": 0.435, "mean_absolute_difference_as_percent_of_the_mean_size": 10.6, "mean_absolute_difference_in_changes_between_members_as_percent_of_their_mean_size": 90.0}, "optB88-vdW against rev-vdW-DF2": {"on_each_member's_sign": {"agree": 2, "disagree": 0}, "on_each_pair's_order": {"agree": 1, "disagree": 0}, "mean_difference": 0.015, "mean_absolute_difference_as_percent_of_the_mean_size": 0.4, "mean_absolute_difference_in_changes_between_members_as_percent_of_their_mean_size": 3.3}, "RPBE against rev-vdW-DF2": {"on_each_member's_sign": {"agree": 2, "disagree": 0}, "on_each_pair's_order": {"agree": 1, "disagree": 0}, "mean_difference": 1.83, "mean_absolute_difference_as_percent_of_the_mean_size": 44.3, "mean_absolute_difference_in_changes_between_members_as_percent_of_their_mean_size": 43.3}}}]}